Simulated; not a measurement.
{"formula": "AgCl", "space_group": "Fm-3m", "property": "a first look at the mean thermal expansion and, from orthorhombic up, each axis's", "method": {"name": "quasi-harmonic phonons in a learned potential, starting from the crystal as relaxed in r²SCAN", "program": "the learned potential PET-MAD", "settings": {"potential": "PET-MAD"}, "run_in": "PET-MAD", "in_general": "The potential, not DFT, relaxes the crystal, whose phonons are calculated with it pulled and pushed. Grüneisen's relation gives the expansion, at the volume of 0 K. A potential's phonons can change erratically with strain. Which axis expands most is often wrong. The potential gives the forces and stresses. Our own scripts relax the crystal and take its compliance and force constants by finite differences, phonopy interpolates those, and the scripts sum over the modes."}, "structure": {"cell": {"a": 5.545}, "sites": [["Ag", "4a", 0, 0, 0], ["Cl", "4b", 0.5, 0.5, 0.5]], "relaxed_in": "r²SCAN", "starting_structure": "a measured one from the Crystallography Open Database"}, "values": {"mean_linear_thermal_expansion_at_300_K_by_a_learned_potential_in_10⁻⁶/K": null, "mean_linear_thermal_expansion_from_300_to_1000_K_by_a_learned_potential_in_10⁻⁶/K": null, "mean_Grüneisen_parameter_at_300_K_by_a_learned_potential": null, "thermal_pressure_coefficient_at_300_K_by_a_learned_potential_in_MPa/K": null, "Reuss_bulk_modulus_at_300_K_by_a_learned_potential_in_GPa": null, "heat_capacity_at_constant_pressure_at_300_K_by_a_learned_potential_in_J/(K·mol_of_atoms)": null, "thermal_expansion_along_a_at_300_K_by_a_learned_potential_in_10⁻⁶/K": null, "thermal_expansion_along_b_at_300_K_by_a_learned_potential_in_10⁻⁶/K": null, "thermal_expansion_along_c_at_300_K_by_a_learned_potential_in_10⁻⁶/K": null}, "notes_on_the_results": {"notes": ["Thermal expansion, quasi-harmonic to first order, in the learned potential PET-MAD, which learned r²SCAN. The potential itself relaxed the crystal, to 21.45 Å³ per atom, and every value here is for that structure, which DFT didn't relax. The expansion isn't settled, since some modes change so steeply with strain that the approximation fails by 300 K, as it does near a soft mode or in a very anharmonic crystal. Taken at face value it gives a mean linear coefficient of 17.0 × 10⁻⁶/K. The numbers that follow may be far off, and aren't counted as results. The phonons are on a dense mesh, with the crystal pulled and pushed a little. It leaves out electrons, spins, defects, melting and other changes of phase, and any anharmonicity beyond the modes' shift with strain.", "At 300 K the mean linear coefficient is 17.0 × 10⁻⁶/K. The mean coefficient is 12.4 at 100 K, 16.1 at 200 K, 17.3 at 400 K, 17.4 at 500 K, 17.6 at 700 K and 17.6 at 1000 K, and averages 17.5 from 300 to 1000 K. The modes and the stiffness are kept as at 0 K, so a real crystal's coefficient usually rises further when hot.", "At 300 K the coefficient is the mean Grüneisen parameter, 1.22, times the heat capacity, 1.88 J/(K cm³), over three times the bulk modulus, 44.9 GPa by Reuss's bound, all at the volume that zero-point motion gives at 0 K. The first two multiply to the thermal pressure coefficient, by which the pressure rises at fixed volume: 2.29 MPa/K.", "The lowest third of the modes, at 35 cm⁻¹ on average and with 84% of their kinetic energy on Ag, have a Grüneisen parameter of −1.22, and add −5.8 × 10⁻⁶/K to the mean coefficient. For the middle third (88 cm⁻¹, 56% on Ag) those are 2.69 and 12.6, and for the highest (160 cm⁻¹, 89% on Cl) 2.26 and 10.2.", "Modes with a negative Grüneisen parameter, which stiffen as the crystal swells, take 10.1 × 10⁻⁶/K from the mean coefficient, which is 37% of what the rest adds. They lie at 23 cm⁻¹ on average, with 84% of their kinetic energy on Ag.", "Zero-point motion changes the static crystal's volume by +0.60%, and warming to 300 K by a further +1.06%. That takes the bulk modulus from the static crystal's 45.6 GPa to 43.7. The heat capacity at 300 K is 24.4 J/(K·mol of atoms) at constant volume, and 24.8 at constant pressure."]}, "run_times": {"this_calculation": ["The learned potential PET-MAD, relaxation (2 atoms): 16 s on 4 vCPUs (AMD EPYC).", "The learned potential PET-MAD, relaxation, and quasi-harmonic phonons in supercells (2-atom unit cell): 38 s on 4 vCPUs (AMD EPYC).", "Together these used 3.6 vCPU-minutes."]}}